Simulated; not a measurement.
{"what": "The passage of one Cl atom through graphene with a six-atom hole (one ring) whose 6 rim atoms each carry one H.", "series": ["Non-metal atoms through graphene with a six-atom hole (one ring) whose 6 rim atoms each carry one H (the atom changes)", "Cl atoms through openings in graphene (the opening changes)", "Cl atoms through sheets with a six-atom hole (one ring) whose 6 rim atoms each carry one H (the sheet changes)"], "method": "Plane-wave PAW DFT in VASP 6.6.1, with Gaussian smearing of 0.05 eV, and a correction of the energy for the cell's dipole. Structures, and every value that names no other method, are from r²SCAN+rVV10 on a shifted 2×2 k-mesh, at its own lattice constant. Structures, paths and vibrations are on quicker settings (450 eV, coarser grids and softer datasets), and the values under energies are single points at 500 eV. At each minimum and top the next lower total moment was tried too. So was the next higher, if the free guest and the empty sheet have that much, if moments were opposed, or if the gap for turning a spin was under 1.2 eV. Where a low-lying state had two or more unpaired electrons on separate atoms, one start with those opposed was tried as well. The values of HSE06+D3(BJ), rev-vdW-DF2, RPBE+D3(0) are single points at those structures, from r²SCAN+rVV10's lowest spin state and any of another total within 0.4 eV, and not their own minima or saddles. D3 is added by the library dftd3, with no three-body term. Each value under energies includes the change that r²SCAN+rVV10 gave on a shifted 4×4 k-mesh. The periodic cell is neutral, with one guest, and the sheet free-standing, with no substrate or field. Spin is collinear, with no spin–orbit coupling. Energies are static, with no zero-point or thermal terms, except where they say so.", "search": "The learned potential PET-MAD-S 1.6 proposed the structures: it dropped the atom on up to ten spots of each face (or of one, where they're alike) and put it at 16 random places in the sheet, all within 3.4 Å of the defect's middle, and relaxed 6 ways through, of which 1 had its minima relaxed in DFT. The minima and tops given here were then relaxed in r²SCAN+rVV10, with every atom free and the cell fixed, by our own optimiser. A hop's images were roughly relaxed across it, each with a spring to its proposed place, and its saddle was then converged with no spring. A saddle's order was tested only in the guest's own vibrations. The atom was also dropped into the widest channel in r²SCAN+rVV10 itself, and straight over the potential's best landing if that lay within the sheet and no other drop had reached it. The potential disfavours an unbonded atom, so DFT also tried it in the widest straight channel, which promised no lower way. The path is the lowest over all those hops, which may be joined through copies by symmetry. Hops that looked far lower than the highest weren't climbed. No path was tried on which the atom stays behind in place of one of the sheet's, or carries one away, so a lower route may exist.", "lab_check": "This kind missed its only measured barrier: r²SCAN+rVV10 gives 4.2 eV for H through flat graphene, four times the 1.0 eV that one lab infers for it (Sun et al., arXiv:1912.09220), perhaps of another process. H's binding to graphene is within 3% of a value inferred from its lifetime on graphite, and Si's bond in graphene's vacancy within 4% of its imaged length. Six of seven observed sites or moments are right. The exception is H on h-BN, which is seen on B in a thin film, and here rests unbonded. Nothing is checked for the chalcogenides, or for a barrier at a defect.", "known_errors": "The search can miss a lower path or minimum. Two random cases that were searched again, harder and from another seed, gave the same within 1 meV, which is too few to say how often. The cell's size is still untested for atoms. The other functionals are at the main one's lattice constant, so part of their spread is strain. In graphene and h-BN, RPBE gains about 0.8 eV for each Å by which the sheet's bonds lengthen in all, which can be most of a low barrier, and rev-vdW-DF2 a third of that. ", "definitions": "A minimum counts if the guest has pulled none of the sheet's atoms from its place and lies within 4.2 Å of the defect's axis, or else only where no other was found. A landing is the lowest such one that an atom dropped from that side relaxed into, which can lie within the sheet, or any lower one on the paths at over 0.5 Å from the middle on that side, if the way from there has the same top. A barrier is the path's top over that landing, so it leaves out the energy to get away again afterwards. The binding energy is the free atom's and the empty sheet's, less that of the deepest minimum that counts, which needn't lie on the path. A height is over the sheet's middle plane, as that lies about the atom. ", "empty_sheet": {"cell": "C66H6", "lattice_constant_A": 2.456, "faces_are_alike": true, "widest_straight_channel_radius_to_the_nuclei_A": 1.81, "buckling_A": 0.01, "cell_moment_muB": 0, "about": "It was relaxed from the lowest form that an earlier search, in our DFT code, had found from starts near the plain cut. One whose atoms have hopped to other sites could be lower.", "largest_move_as_the_opening_relaxed_A": 0.12}, "free_atom_moment_muB": {"r²SCAN+rVV10": 1.0, "HSE06+D3(BJ)": 1.0, "rev-vdW-DF2": 1.0, "RPBE+D3(0)": 1.0}, "energies": {"barrier_from_above_eV": {"r²SCAN+rVV10": 1.66, "HSE06+D3(BJ)": 1.64, "rev-vdW-DF2": 1.54, "RPBE+D3(0)": 1.57}, "binding_energy_eV": {"r²SCAN+rVV10": 1.66, "HSE06+D3(BJ)": 1.44, "rev-vdW-DF2": 1.73, "RPBE+D3(0)": 1.69}, "top_over_the_free_atom_eV": {"r²SCAN+rVV10": 0.0, "HSE06+D3(BJ)": 0.2, "rev-vdW-DF2": -0.19, "RPBE+D3(0)": -0.13}, "deepest_minimum_over_half_a_molecule_of_Cl₂_eV": {"r²SCAN+rVV10": -0.37, "HSE06+D3(BJ)": -0.12, "rev-vdW-DF2": -0.31, "RPBE+D3(0)": -0.39}, "top_over_half_a_molecule_of_Cl₂_eV": {"r²SCAN+rVV10": 1.29, "HSE06+D3(BJ)": 1.52, "rev-vdW-DF2": 1.23, "RPBE+D3(0)": 1.17}, "deepest_minimum_over_an_adatom_on_the_perfect_sheet_eV": {"r²SCAN+rVV10": -0.78, "HSE06+D3(BJ)": -0.76, "rev-vdW-DF2": -0.66, "RPBE+D3(0)": -0.7}, "top_over_an_adatom_on_the_perfect_sheet_eV": {"r²SCAN+rVV10": 0.89, "HSE06+D3(BJ)": 0.88, "rev-vdW-DF2": 0.88, "RPBE+D3(0)": 0.86}}, "agreement": {"barrier_from_above": "The 4 functionals span 0.12 eV (7% of r²SCAN+rVV10's value), and agree on the sign.", "binding_energy": "The 4 functionals span 0.29 eV (17% of r²SCAN+rVV10's value), and agree on the sign.", "top_over_the_free_atom": "The 4 functionals span 0.39 eV, and differ in sign."}, "the_guest's_vibrations_per_cm": {"about": "Harmonic, and negative where imaginary. The sheet is held still, so the top's lowest, which is taken as the one along the path, can be real. Those under about 100, or 200 for H, are within the noise.", "at_the_landing_from_above": [105, 112, 122], "at_the_top": [-144, 269, 299]}, "what_zero_point_energy_would_add_to_the_barrier_eV": 0.01, "rates": {"about": "Passages a second of an atom at the upper landing, by harmonic transition-state theory with no tunnelling: the prefactor times exp(−barrier/kT). The prefactor has only the guest's own vibrations and zero-point energy, with the sheet held still and soft or imaginary modes taken as at least 50 cm⁻¹, so it's rough, by a factor of ten or more. It leaves out getting away on the far side, and the atom's leaving, pairing or etching the sheet by easier ways.", "at_25_C": {"log10_of_the_prefactor_per_s": 11.7, "log10_of_the_rate_per_s": {"r²SCAN+rVV10": -16.4, "HSE06+D3(BJ)": -16.0, "rev-vdW-DF2": -14.4, "RPBE+D3(0)": -14.9}, "spread_in_decades": 2.0}, "at_400_C": {"log10_of_the_prefactor_per_s": 11.7, "log10_of_the_rate_per_s": {"r²SCAN+rVV10": -0.7, "HSE06+D3(BJ)": -0.6, "rev-vdW-DF2": 0.2, "RPBE+D3(0)": 0.0}, "spread_in_decades": 0.9}}, "landing_from_above": {"height_A": 1.77, "nearest_neighbours_A": {"H": [2.47, 2.47, 2.48, 2.48, 2.48, 2.48]}, "moment_in_the_guest's_paw_sphere_muB": 0.0, "guest_bader_charge_e": -0.72, "largest_move_of_a_sheet_atom_A": 0.1, "cell_moment_muB": 0}, "top_of_the_path": {"height_A": 0.0, "nearest_neighbours_A": {"H": [1.99, 1.99, 1.99, 1.99, 2.16, 2.16]}, "moment_in_the_guest's_paw_sphere_muB": 0.0, "guest_bader_charge_e": -0.66, "largest_move_of_a_sheet_atom_A": 1.03, "cell_moment_muB": {"r²SCAN+rVV10": 0.0, "HSE06+D3(BJ)": 1.0, "rev-vdW-DF2": 0.0, "RPBE+D3(0)": 0.0}, "about_the_moments": "On so coarse a k-mesh a hybrid can give a sheet with little or no gap a false moment.", "energy_of_deforming_the_sheet_alone_eV": 0.52}, "held_in_the_widest_channel": {"about": "In r²SCAN+rVV10 on the quicker settings, with the atom held at the height at which that is narrowest, and all else roughly relaxed on a spring. It needn't be a minimum or a saddle.", "over_the_free_atom_eV": 0.61}, "path": {"about": "From above to below, in r²SCAN+rVV10 on the quicker settings and the coarser mesh. Energies count from the landing from above, and the images' include the smearing's entropy. Images are only roughly relaxed, on springs, and can lie a few per cent over a saddle. Of two humps in a hop that mirror each other only one was climbed.", "steps": [{"minimum_eV": 0.0, "height_A": 1.77, "nearest_neighbours_A": {"H": [2.47, 2.47, 2.48, 2.48, 2.48, 2.48]}}, {"hop": "climbed", "top_eV": 1.63, "images_height_A": [1.77, 1.62, 1.13, 0.55, -0.0, -0.52, -1.09, -1.58, -1.77], "images_eV": [0.0, 0.05, 0.45, 1.16, 1.62, 1.2, 0.48, 0.06, 0.0], "images_cell_moment_muB": [0.0, 0.0, 0.0, 0.0, 0.0, 0.0, 0.0, 0.0, 0.0]}, {"minimum_eV": 0.0, "height_A": -1.77, "nearest_neighbours_A": {"H": [2.47, 2.47, 2.48, 2.48, 2.48, 2.48]}}], "crosses_this_far_from_the_axis_A": 0.0}, "structures": {"about": "Cartesian positions in Å, from r²SCAN+rVV10, of the guest and then of 24 of the sheet's atoms about its way.", "cell": [[14.737, 0.0, 0.0], [-7.368, 12.762, 0.0], [0.0, 0.0, 14.0]], "empty": ["C -1.22 3.56 0.00", "C 0.00 2.89 0.00", "C 2.47 -2.83 0.00", "C 2.50 -1.45 0.00", "C 2.50 1.45 0.00", "C 3.69 0.72 0.00", "C 1.22 3.56 0.00", "C 2.47 2.83 0.00", "C 3.69 -0.72 0.00", "C -3.69 0.72 0.00", "C -2.47 -2.83 0.00", "C -1.22 -3.56 0.00", "C -3.69 -0.72 0.00", "C -2.50 -1.45 0.00", "C -2.50 1.45 0.00", "C -2.47 2.83 0.00", "C 0.00 -2.89 0.00", "C 1.22 -3.56 0.00", "H -1.57 -0.91 0.00", "H -1.57 0.91 0.00", "H 0.00 1.81 0.00", "H 1.57 0.91 0.00", "H 1.57 -0.91 0.00", "H 0.00 -1.81 0.00"], "landing_from_above": ["Cl 0.00 0.00 1.78", "C -1.22 3.55 0.00", "C 0.00 2.88 0.02", "C 2.47 -2.83 0.00", "C 2.49 -1.44 0.01", "C 2.50 1.44 0.01", "C 3.69 0.72 0.00", "C 1.22 3.55 0.01", "C 2.47 2.83 0.01", "C 3.68 -0.72 0.00", "C -3.68 0.72 0.01", "C -2.47 -2.83 0.01", "C -1.22 -3.55 0.01", "C -3.69 -0.72 0.01", "C -2.50 -1.44 0.02", "C -2.49 1.44 0.02", "C -2.47 2.83 0.00", "C 0.00 -2.88 0.02", "C 1.22 -3.55 0.01", "H -1.56 -0.90 0.09", "H -1.56 0.90 0.09", "H 0.00 1.81 0.08", "H 1.56 0.90 0.08", "H 1.56 -0.90 0.09", "H 0.00 -1.81 0.09"], "top_of_the_path": ["Cl 0.00 0.00 -0.01", "C -1.23 3.56 -0.12", "C -0.02 2.93 -0.45", "C 2.47 -2.84 -0.11", "C 2.53 -1.49 -0.45", "C 2.55 1.47 -0.77", "C 3.71 0.72 -0.55", "C 1.22 3.58 -0.45", "C 2.48 2.85 -0.55", "C 3.70 -0.74 -0.44", "C -3.70 0.74 0.44", "C -2.48 -2.85 0.55", "C -1.22 -3.58 0.44", "C -3.71 -0.72 0.55", "C -2.55 -1.47 0.77", "C -2.53 1.49 0.44", "C -2.47 2.84 0.11", "C 0.02 -2.93 0.44", "C 1.23 -3.56 0.11", "H -1.64 -0.95 1.02", "H -1.59 0.99 0.65", "H -0.06 1.88 -0.66", "H 1.64 0.95 -1.04", "H 1.60 -0.99 -0.66", "H 0.06 -1.88 0.65"]}, "run_times": ["r²SCAN+rVV10 relaxations of the perfect sheet's unit in VASP, at eight lattice constants (2 atoms): 292 s on 8 vCPUs (AMD EPYC).", "r²SCAN+rVV10 relaxation in VASP, with any trials of other spin states, 6 runs (72 to 73 atoms): 500 to 4,791 s each on 16 vCPUs (AMD EPYC, Intel Xeon).", "a search for resting places and paths, by the learned potential PET-MAD-S 1.6 (73 atoms): 785 s on 8 vCPUs (AMD EPYC).", "r²SCAN+rVV10 relaxation of one image across its path, in VASP, 8 runs (73 atoms): 810 to 2,535 s each on 16 vCPUs (AMD EPYC, Intel Xeon).", "r²SCAN+rVV10 search for a saddle in VASP, with the guest's vibrations and any trials of other spin states there (73 atoms): 2,551 s on 16 vCPUs (AMD EPYC).", "single points in VASP, with any trials of other spin states, by r²SCAN+rVV10, rev-vdW-DF2, RPBE+D3(0), 3 runs (72 to 73 atoms): 2,180 to 3,688 s each on 16 vCPUs (AMD EPYC).", "single points in VASP, with any trials of other spin states, by r²SCAN+rVV10, HSE06+D3(BJ), 3 runs (72 to 73 atoms): 1,112 to 6,447 s each on 32 vCPUs (AMD EPYC).", "single points in VASP, with any trials of other spin states, by r²SCAN+rVV10 (72 atoms): 706 s on 16 vCPUs (AMD EPYC).", "the guest's vibrations by finite differences, in r²SCAN+rVV10, in VASP (73 atoms): 706 s on 16 vCPUs (Intel Xeon).", "single points in VASP, with any trials of other spin states, by r²SCAN+rVV10, rev-vdW-DF2, RPBE+D3(0), 2 runs (1 to 2 atoms): 192 to 544 s each on 8 vCPUs (AMD EPYC).", "single points in VASP, with any trials of other spin states, by r²SCAN+rVV10, HSE06+D3(BJ), 2 runs (1 to 2 atoms): 138 to 360 s each on 8 vCPUs (AMD EPYC, Intel Xeon).", "single points in VASP, with any trials of other spin states, by r²SCAN+rVV10 (1 atoms): 139 s on 8 vCPUs (AMD EPYC).", "r²SCAN+rVV10 relaxation in VASP, with any trials of other spin states (2 atoms): 203 s on 8 vCPUs (Intel Xeon)."]}